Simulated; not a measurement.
{"formula": "CsCoO2", "space_group": "Cmce", "property": "dielectric response", "method": {"name": "r²SCAN+U (U = 2.3 eV on Co) finite displacements for the vibrations and the Born charges, by forces and Berry phases, and HSE06 perturbation theory for the electronic permittivity, at 0 K, in its magnetic order and averaged over that order's domains", "program": "dft", "known_error": "In our tests of this method on magnetic insulators in which HSE06 gave a value, most of them with a U, the electronic permittivity was typically 5% from the measured one (12 crystals, whose mean errors reached 10%), and the static one typically 7% (15, many measured at room temperature, whose mean errors reached 21%)."}, "notes": ["Perturbation theory here doesn't take r²SCAN with spin, so the electronic permittivity is HSE06's, on the same structure.", "The indices and the reflectance, at normal incidence, hold well below the gap and above the vibrations, and the polarisability is by Clausius and Mossotti's relation. A single permittivity is a mean over directions, and the single index and the reflectance follow from the mean electronic permittivity. The principal indices are listed lowest first, and the birefringence is their spread.", "Tensors have x along a and y in the plane of a and b, and a Born tensor is that of the atom at its site's listed position, with a row for each direction of the field. An element's sites are numbered in the structure's order.", "The listed frequencies are harmonic, at Γ and transverse, with each degenerate set given once, and a negative one is imaginary. Stability away from Γ wasn't calculated.", "The remaining notes are on the crystal's structure and ground state.", "In our tests on oxides, the gap in r²SCAN with a U missed measured ones by 0.5 eV on average, and was about as often too wide as too narrow.", "r²SCAN+U can choose the wrong magnetic order, or give one to a crystal that really has none."], "caution": "Some of these results are doubtful; see the notes after them.", "structure": {"cell": {"a": 6.128, "b": 12.189, "c": 8.286}, "sites": [["Cs", "8f", 0, 0.1635, 0.073], ["Co", "8f", 0, 0.0485, 0.6481], ["O", "8e", 0.25, 0.4156, 0.25], ["O", "8f", 0, 0.099, 0.4306]], "relaxed_in": "r²SCAN+U (U = 2.3 eV on Co)", "starting_structure": "a calculated one from the Materials Project"}, "values": {"static_permittivity": 10.3, "electronic_permittivity": 4.03, "ionic_permittivity": 6.22, "refractive_index": 2.01, "principal_refractive_indices": [1.76, 2.115, 2.124], "birefringence": 0.364, "reflectance_below_the_gap": 0.112, "electronic_polarisability_Å3_per_formula_unit": 9.28, "static_permittivity_tensor": [[12.0, 0, 0], [0, 7.81, 0], [0, 0, 11.0]], "electronic_permittivity_tensor": [[4.51, 0, 0], [0, 3.1, 0], [0, 0, 4.47]], "born_charges_e": [{"site": "Cs", "mean": 1.37, "tensor": [[1.36, 0, 0], [0, 1.36, -0.04], [0, -0.02, 1.39]]}, {"site": "Co", "mean": 2.96, "tensor": [[4.17, 0, 0], [0, 1.32, 0.25], [0, 1.08, 3.4]]}, {"site": "O1", "mean": -2.43, "tensor": [[-4.25, 0, -1.7], [0, -1.0, 0], [-1.82, 0, -2.03]]}, {"site": "O2", "mean": -1.91, "tensor": [[-1.29, 0, 0], [0, -1.67, 0.1], [0, -0.52, -2.76]]}], "infrared_active_frequencies_cm-1": [51, 73, 73, 82, 84, 104, 131, 168, 244, 279, 317, 439, 505, 508, 529, 667, 762], "permittivity_that_each_adds": [0.08, 1.25, 0.06, 1.27, 0.86, 0.04, 0.04, 0.0, 0.23, 0.47, 0.06, 0.78, 0.17, 0.07, 0.0, 0.72, 0.11], "other_optical_frequencies_cm-1": [-28, -21, 35, 57, 60, 60, 72, 75, 75, 78, 96, 110, 114, 155, 189, 210, 235, 247, 295, 362, 391, 397, 468, 470, 552, 573, 695, 801], "highest_polar_longitudinal_frequency_cm-1": 818}, "ground_state": {"method": "r²SCAN+U", "program": "dft", "energy_above_hull_meV_per_atom": 0, "magnetic_order": "antiferromagnetic"}, "notes_on_the_results": {"notes": ["Of the 6.22 that the ions add to the mean permittivity, 1.27 comes from the vibration at 82 cm⁻¹ (kinetic energy 40% Cs, 32% Co and 29% O), 1.25 from that at 73 cm⁻¹ (39% Cs, 37% Co and 24% O) and 0.86 from that at 84 cm⁻¹ (41% Cs, 38% Co and 21% O).", "The lowest optical vibration's kinetic energy is 96% O, and the highest one's 94% O.", "The lowest frequency is too near zero to tell whether the crystal would distort, since for such a vibration a real one under 31 cm⁻¹ can't be told from an imaginary one.", "By site, the lowest vibration's kinetic energy is 79% O2 and 17% O1.", "The structure's symmetry forbids piezoelectricity.", "For comparison, the crystal was relaxed again and calculated wholly in PBEsol, with a U of 3.32 eV on Co. Its volume there is 2.8% smaller. Its gap on the k-mesh is then 1.28 eV. That gives a mean electronic permittivity of 5.74 and a static one of 12.6, with the lowest vibration at 38 cm⁻¹. That relaxation, and any run in PBEsol with phonons or Berry phases, count in this record's times, but not in its values."]}, "run_times": {"this_property": ["r²SCAN+U finite-difference Γ-point phonons with their ground state (16 atoms, 48 k-points, spin-polarised): 23 min on 16 vCPUs (Intel Xeon).", "r²SCAN+U single point with Berry-phase polarisation, 25 runs (16 atoms, 100 k-points, spin-polarised): 19 to 77 s each on 16 vCPUs, summing to 18 min.", "HSE06 single point (16 atoms, 20 k-points, spin-polarised): 21 min on 16 vCPUs (Intel Xeon).", "HSE06 DFPT permittivity and Born charges with their ground state (16 atoms, 20 k-points, further k-points of its own for the field's response, spin-polarised): 11 min on 32 vCPUs (Intel Xeon).", "PBEsol+U single point, 4 runs (16 atoms, spin-polarised): from 8 s (20 k-points, light settings) to 24 s (32 k-points) on 4 vCPUs (AMD EPYC), summing to 62 s.", "PBEsol+U search for the lowest filling of the orbitals, 2 runs (16 atoms, 12 k-points, spin-polarised, light settings): 15 to 28 s each on 4 vCPUs (AMD EPYC).", "PBEsol+U relaxation, 2 runs (16 atoms, spin-polarised): 24 s (32 k-points, 7 steps) and 29 s (144 k-points, 2 steps) on 16 vCPUs (AMD EPYC).", "PBEsol+U single point with band energies, 3 runs (16 atoms, 144 k-points, spin-polarised): from 22 s (bands at 42 k-points) to 33 s (bands at 158 k-points) on 16 vCPUs (AMD EPYC), summing to 88 s.", "PBEsol+U DFPT Γ-point phonons, permittivity and Born charges with their ground state (16 atoms, 90 k-points, further k-points of its own for the field's response, spin-polarised): 4.7 min on 16 vCPUs (AMD EPYC).", "Together these used 24 vCPU-hours."]}}